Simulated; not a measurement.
{"material": "P-62m Pt₂Ge(11-21) on P4₂/mnm TaO₂(101)", "family": "joints between two conductors", "design": {"substrate": "TaO2", "film": "Pt2Ge", "fit": 1}, "method": "One abrupt interface between two stoichiometric slabs in vacuum, at 0 K, with the film strained to the substrate. Indices are on the axes of each space group's standard setting. Each crystal was relaxed beforehand in r²SCAN+rVV10 in VASP. The learned potential PET-MAD ranked its faces and endings, and with D3 chose the arrangement, and but for magnetic metals and some other magnets set the film's thinning and inner displacements and each slab's far face, which DFT holds as they are. r²SCAN+rVV10 in our DFT code (PAW, 480 eV, dipole correction) relaxed up to 6 Å on each side of the interface, and the same atoms of each slab alone, for up to three pairs of endings. The values are those of the pair with the highest work of separation less the cost of its two cuts, which is the potential's less what the bare slabs gain in DFT.", "check_against_measurements": {"summary": "The works were compared with published values for 30 pairs. The 6 pairs of solid elements, whose values rest on estimated surface energies, were 0.27 J/m² off (root mean square), but the 24 of a metal on a carbide, nitride or boride, mostly measured as liquid drops and then raised by 28% (the median by which the solid metals' calculated surface energies exceed their liquids' measured surface tensions), were 1.3 J/m² too high on average, and their differences hardly beat predicting none (1.15 against 1.26 J/m²). The work functions of 41 faces, nearly all of elements, were 0.31 eV off, and 0.11 eV too low on average. Works between other compounds, and the distance, are unchecked. About a fifth of the library was added after this comparison: most of its magnets, ordered alloys and semimetals, every crystal of over 24 atoms, and those with Pr, Nd or a noble gas.", "properties": {"work of separation": {"bar": "missed, with an error in a change of 1.18 J/m², against a bar of 0.45 and 1.44 for predicting no change", "least_change_taken_as_resolved": "1.45 J/m²"}, "contact potential": {"bar": "missed, with an error in a change of 0.41 eV, against a bar of 0.30 and 0.82 for predicting no change", "least_change_taken_as_resolved": "0.45 eV"}}}, "warnings": ["Nothing tests how far the two crystals would react in time, or whether this interface could be grown. Other faces, endings or oxygen contents can give very different values."], "caution": "Some of these results are doubtful; see the notes after them.", "substrate": {"formula": "TaO2", "space_group": "P4_2/mnm", "lattice_lengths_A": [4.948, 4.948, 2.853], "face": "(101)", "cells_in_the_ending": 1, "outer_planes_before_relaxing": "O₂, Ta₂ at 0.7 Å, O₂ at 1.4 Å, O₂ at 2.5 Å", "on_the_relaxed_bare_face": "each element's outermost atom lies at a depth of 0.0 Å for O and 0.8 Å for Ta", "bare_work_function_eV": 3.33}, "film": {"formula": "Pt2Ge", "space_group": "P-62m", "lattice_lengths_A": [6.712, 6.712, 3.548], "face": "(11-21)", "cells_in_the_ending": 1, "outer_planes_before_relaxing": "Pt₂Ge₂, Pt₃ at 0.7 Å, PtGe at 1.1 Å, Pt₂Ge₂ at 2.6 Å", "on_the_relaxed_bare_face": "each element's outermost atom lies at a depth of 0.0 Å for Ge and 0.0 Å for Pt", "note": "The lattice lengths are the unstrained crystal's, and the bare levels the strained film's.", "bare_work_function_eV": 5.25}, "fit": "1 cell of Pt₂Ge(11-21) on 2 of TaO₂(101), with [1-213] along [1-1-1], in 56.5 Å² and 105 atoms; the film is strained by +1.3% and −1.7% in the plane and +0.8% along its normal", "values": {"work_of_separation_J_per_m2": 2.41, "shortest_distance_across_A": 2.54, "contact_potential_eV": 1.92}, "standard_errors": {}, "definitions": {"work_of_separation_J_per_m2": "The energy to part the interface into two relaxed slabs, with the film still strained.", "shortest_distance_across_A": "The shortest distance between an atom of the substrate and one of the film.", "contact_potential_eV": "The film's work function less the substrate's, on the bare faces that join."}, "search": ["the learned potential PET-MAD, with D3's dispersion, relaxed 32 placings, and has a work of separation of 2.59 J/m² for this one", "TaO₂ ends, before relaxing and in one cell of its face, in O₂, Ta₂ at 0.7 Å, O₂ at 1.4 Å, O₂ at 2.5 Å", "Pt₂Ge ends, before relaxing and in one cell of its face, in Pt₂Ge₂, Pt₃ at 0.7 Å, PtGe at 1.1 Å, Pt₂Ge₂ at 2.6 Å"], "other_endings": [], "bonding": "shortest distance across 2.54 Å (Pt–Ta, the film's atom first); contacts within 1.17 times their covalent radii and 0.7 Å of both atoms' shortest: Pt–Ta 10.6 per nm² at 2.54–3.04 Å", "structure": {"cell_A": [[4.948, 5.712, 0.0], [-4.948, 5.712, 0.0], [0.0, 0.0, 38.4]], "symbols": "O O Ta Ta O O O O Ta Ta O O O O Ta Ta O O O O Ta Ta O O O O Ta Ta O O O O Ta Ta O O O O Ta Ta O O O O Ta Ta O O O O Ta Ta O O O O Ta Ta O O Ge Pt Pt Pt Pt Pt Pt Ge Ge Ge Pt Pt Pt Pt Pt Pt Ge Ge Ge Pt Pt Pt Pt Pt Pt Ge Ge Ge Pt Pt Pt Pt Pt Pt Ge Ge Ge Pt Pt Pt Pt Pt Pt Ge Ge", "substrate_atoms": 60, "positions_from_the_learned_potential_A": [[1.36, 4.77, 7.31], [1.12, 1.91, 7.31], [0.17, 5.98, 8.08], [2.3, 3.12, 8.08], [-1.39, 7.25, 8.51], [-1.09, 10.11, 8.5], [1.37, 3.37, 9.85], [-3.85, 6.22, 9.84], [-0.09, 4.63, 10.34], [-2.38, 7.49, 10.34], [3.45, 5.74, 11.18], [-0.97, 8.59, 11.18], [-3.42, 7.39, 12.2], [0.95, 4.53, 12.2], [-0.0, 2.85, 12.96], [2.47, 5.71, 12.96], [3.5, 4.05, 13.55], [-1.02, 6.9, 13.55], [-3.5, 6.03, 14.71], [1.05, 3.17, 14.68], [-0.03, 1.54, 15.35], [2.52, 4.38, 15.37], [-1.57, 8.34, 16.01], [4.06, 5.47, 15.99], [1.5, 4.37, 17.12], [0.96, 1.51, 17.18], [0.0, 11.04, 17.95], [-2.51, 8.19, 18.11], [-1.42, 6.67, 18.12], [-1.06, 9.54, 18.2], [-3.59, 4.77, 7.31], [1.12, 7.62, 7.31], [0.17, 0.27, 8.08], [-2.65, 3.12, 8.08], [3.56, 7.25, 8.51], [-1.09, 4.4, 8.5], [1.37, 9.08, 9.85], [1.1, 6.22, 9.84], [-0.09, 10.34, 10.34], [2.57, 7.49, 10.34], [-1.5, 5.74, 11.18], [-0.97, 2.88, 11.18], [1.53, 7.39, 12.2], [0.95, 10.24, 12.2], [-0.0, 8.56, 12.96], [-2.47, 5.71, 12.96], [-1.45, 4.04, 13.53], [-1.02, 1.18, 13.55], [1.45, 6.03, 14.7], [1.04, 8.86, 14.69], [-0.07, 7.25, 15.37], [-2.41, 4.4, 15.34], [-1.56, 2.62, 16.0], [-0.89, 5.46, 15.98], [-3.47, 4.33, 17.11], [0.96, 7.2, 17.15], [0.02, 5.31, 18.07], [2.45, 8.19, 17.98], [3.52, 6.7, 18.14], [-1.14, 3.89, 18.17], [-2.78, 4.48, 31.09], [-0.31, 10.2, 30.86], [-0.76, 3.03, 30.61], [-0.76, 5.94, 30.61], [1.73, 4.49, 30.64], [-3.7, 6.7, 30.1], [1.26, 7.98, 30.09], [-1.65, 8.19, 30.56], [3.3, 6.49, 30.57], [0.27, 4.49, 28.71], [-2.32, 4.5, 28.55], [2.38, 2.9, 28.28], [2.39, 6.06, 28.28], [-0.2, 10.18, 28.13], [-0.51, 6.72, 27.86], [-0.54, 2.28, 27.83], [1.61, 8.25, 27.52], [-3.38, 6.44, 27.53], [2.91, 4.48, 26.33], [0.31, 4.5, 26.16], [-0.07, 8.6, 25.78], [-0.09, 0.36, 25.78], [-2.58, 4.49, 25.74], [2.05, 6.68, 25.4], [-2.91, 8.01, 25.4], [-0.83, 2.59, 25.18], [-0.88, 6.39, 25.22], [0.64, 10.27, 23.86], [2.98, 4.47, 23.75], [-2.3, 3.03, 23.27], [-2.36, 6.11, 23.27], [0.06, 4.61, 23.17], [-0.22, 1.08, 22.97], [-0.15, 8.08, 22.96], [1.65, 2.68, 22.73], [1.75, 6.45, 22.83], [-1.67, 4.85, 21.22], [-4.06, 5.57, 20.32], [1.19, 3.7, 20.2], [0.35, 6.17, 20.53], [3.08, 5.56, 20.95], [-2.06, 7.46, 20.71], [1.98, 8.49, 20.47], [-0.43, 9.24, 20.81], [-0.49, 1.94, 20.62]], "relaxed_positions_A": [[1.36, 4.77, 7.31], [1.12, 1.91, 7.31], [0.17, 5.98, 8.08], [2.3, 3.12, 8.08], [-1.39, 7.25, 8.51], [-1.09, 10.11, 8.5], [1.37, 3.37, 9.85], [-3.85, 6.22, 9.84], [-0.09, 4.63, 10.34], [-2.38, 7.49, 10.34], [3.45, 5.74, 11.18], [-0.97, 8.59, 11.18], [-3.42, 7.39, 12.2], [0.95, 4.53, 12.2], [0.0, 2.85, 12.96], [2.47, 5.71, 12.96], [3.48, 4.05, 13.51], [-1.0, 6.88, 13.52], [-3.51, 6.0, 14.72], [1.08, 3.14, 14.68], [-0.05, 1.54, 15.34], [2.53, 4.38, 15.37], [-1.58, 8.32, 16.07], [4.06, 5.44, 16.0], [1.5, 4.36, 17.14], [0.98, 1.52, 17.18], [0.02, 11.05, 17.94], [-2.53, 8.22, 18.09], [-1.44, 6.69, 18.19], [-1.04, 9.56, 18.24], [-3.59, 4.77, 7.31], [1.12, 7.62, 7.31], [0.17, 0.27, 8.08], [-2.65, 3.12, 8.08], [3.56, 7.25, 8.51], [-1.09, 4.4, 8.5], [1.37, 9.08, 9.85], [1.1, 6.22, 9.84], [-0.09, 10.34, 10.34], [2.57, 7.49, 10.34], [-1.5, 5.74, 11.18], [-0.97, 2.88, 11.18], [1.53, 7.39, 12.2], [0.95, 10.24, 12.2], [0.0, 8.56, 12.96], [-2.47, 5.71, 12.96], [-1.46, 4.03, 13.49], [-1.0, 1.17, 13.53], [1.43, 6.0, 14.71], [1.08, 8.83, 14.69], [-0.09, 7.27, 15.35], [-2.38, 4.4, 15.33], [-1.54, 2.6, 16.03], [-0.89, 5.45, 16.01], [-3.47, 4.32, 17.11], [0.96, 7.2, 17.15], [-0.0, 5.35, 18.05], [2.45, 8.19, 17.97], [3.54, 6.71, 18.17], [-1.13, 3.9, 18.21], [-2.71, 4.46, 31.08], [-0.24, 10.17, 30.85], [-0.68, 3.01, 30.6], [-0.69, 5.91, 30.6], [1.81, 4.46, 30.63], [-3.62, 6.68, 30.09], [1.33, 7.95, 30.08], [-1.58, 8.17, 30.56], [3.38, 6.47, 30.56], [0.34, 4.47, 28.7], [-2.24, 4.48, 28.54], [2.45, 2.87, 28.27], [2.47, 6.04, 28.28], [-0.13, 10.16, 28.12], [-0.44, 6.69, 27.85], [-0.47, 2.26, 27.82], [1.69, 8.22, 27.51], [-3.31, 6.41, 27.53], [2.99, 4.46, 26.33], [0.38, 4.47, 26.16], [0.01, 8.58, 25.77], [-0.01, 0.34, 25.77], [-2.51, 4.47, 25.73], [2.12, 6.66, 25.39], [-2.83, 7.98, 25.39], [-0.77, 2.57, 25.21], [-0.83, 6.37, 25.27], [0.7, 10.21, 23.83], [3.02, 4.45, 23.72], [-2.28, 2.9, 23.31], [-2.29, 6.06, 23.3], [0.09, 4.47, 23.19], [-0.16, 1.04, 22.98], [-0.17, 8.07, 22.9], [1.72, 2.61, 22.75], [1.66, 6.39, 22.89], [-1.64, 4.75, 21.25], [-4.03, 5.57, 20.32], [1.25, 3.62, 20.22], [0.37, 6.06, 20.51], [3.07, 5.55, 21.01], [-2.01, 7.38, 20.75], [1.98, 8.41, 20.45], [-0.42, 9.24, 20.75], [-0.5, 1.91, 20.64]], "largest_force_eV_per_A": 0.067}, "notes_on_the_results": {"warnings": ["The joined cell has rearranged, moving an atom of Pt in Pt₂Ge by 1.5 Å, and another search could end elsewhere.", "Alone, the slab of Pt₂Ge has rearranged, moving an atom of Pt by 1.5 Å, much as in the joined cell. Its bare levels are that slab's, and the work is measured against it."]}, "run_times": ["structure search with the learned potential PET-MAD and D3 (105 atoms): 199 s on 16 vCPUs (Intel Xeon).", "r²SCAN+rVV10 relaxation of a slab in our DFT code, 3 runs (45 to 105 atoms): 52 to 459 s each on 16 vCPUs (Intel Xeon).", "r²SCAN+rVV10 single point of a slab in our DFT code, 3 runs (45 to 105 atoms): 53 to 199 s each on 16 vCPUs (Intel Xeon)."]}